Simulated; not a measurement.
{"formula": "Y2MnPdO6", "space_group": "P2_1/c", "property": "lattice thermal conductivity", "of": {"temperature_K": 300}, "method": {"name": "the phonons' Boltzmann equation with three-phonon, four-phonon and isotope scattering but none by spins, and wave-like tunnelling between branches, on forces from r²SCAN+U", "program": "The DFT code, phono3py 4.13 and FourPhonon 1.3, with our own scripts for the force constants", "known_error": "In our test of r²SCAN near 300 K on 44 crystals that are bonded in three dimensions, it lay typically 13% above single crystals' measured values and 50% above polycrystals', and one in ten was off by a factor of 2. None of those was a metal or a magnet, or held hydrogen."}, "notes": ["The crystal is taken as perfectly ordered, and any mixing of its elements on one kind of site, as in a solid solution, would usually lower the conductivity, and greatly if their masses differ widely.", "The conductivity is a mean over directions, for the perfect lattice as it is at 0 K, whether or not that survives to this temperature.", "The force constants were fitted to the forces in 70 randomly displaced supercells, with Born charges found by perturbation theory with PBEsol+U, on the crystal as relaxed in that, with a U of 3.9 eV on Mn and 3.5 eV on Pd.", "The forces are those of the ferromagnetic state that was calculated, at 0 K. Heat that the spins carry is left out, and so is their scattering of phonons. That scattering would lower the lattice's part, above all where the spins are disordered. In our test at 300 K, MnF₂, MnO and MnTe, and NiO and Fe₂O₃ with a U, came out at 0.7 to 1.4 times their measured conductivities, but Cr₂O₃ at 3.4 times.", "The strongest bonds set the cubic forces' share, which says little of a loosely held atom.", "The carriers' medians are weighted by the heat that each mode carries, and that of the free path needn't be the product of the other two. These medians follow whichever modes still carry the heat, so more scattering can raise them.", "Branches are counted from the lowest at each wavevector.", "The phonons' mesh has 315 wavevectors, and a listed mode's share of the heat is that of all its equivalent wavevectors together. The modes nearest Γ also stand for the longer waves that the mesh misses, so their shares, and those of the lowest frequencies, depend on the mesh.", "Tunnelling between branches is in the conductivity, and is left out of the shares of the heat and of the medians.", "An element's sites are numbered in the order in which the structure lists them.", "The heat capacity and the diffusivity too are the vibrations' alone.", "Wavevectors q are in the reciprocal axes of the conventional cell.", "The remaining notes are on the crystal's structure and ground state.", "r²SCAN+U can choose the wrong magnetic order, or give one to a crystal that really has none."], "caution": "The crystal's structure or ground state is in some doubt; see the notes after the results.", "structure": {"cell": {"a": 5.297, "b": 5.715, "c": 9.183, "beta": 123.89}, "sites": [["Y", "4e", 0.2756, 0.076, 0.7522], ["Mn", "2a", 0, 0, 0], ["Pd", "2d", 0.5, 0, 0.5], ["O", "4e", 0.1102, 0.0508, 0.2352], ["O", "4e", 0.2363, 0.7121, 0.0675], ["O", "4e", 0.3526, 0.1756, 0.0548]], "relaxed_in": "r²SCAN+U (U = 1.7 eV on Mn)", "starting_structure": "a calculated one from the Open Quantum Materials Database"}, "values": {"conductivity_W_per_m_K": 4.7, "conductivity_by_axis_W_per_m_K": {"a": 4.6, "b": 5.2, "c": 4.0}, "principal_conductivities_W_per_m_K": [4.0, 4.8, 5.2], "isotopically_pure_conductivity_W_per_m_K": 4.7, "conductivity_in_100_nm_grains_W_per_m_K": 3.3, "conductivity_by_axis_within_one_100_nm_grain_W_per_m_K": {"a": 3.2, "b": 3.7, "c": 3.0}, "frequency_below_which_heat_is_carried_in_100_nm_grains_cm-1": {"50%": 80, "90%": 239}, "percent_of_heat_by_the_lowest_three_branches_in_100_nm_grains": 62, "lattice_thermal_diffusivity_mm2_per_s": 1.6, "isochoric_heat_capacity_MJ_per_m3_K": 2.87, "heat_carriers": {"median_free_path_nm": 33, "median_speed_km_per_s": 3.2, "median_lifetime_ps": 8.2, "percent_of_heat_capacity_that_carries_half_the_heat": 0.47}, "frequency_below_which_heat_is_carried_cm-1": {"50%": 63, "90%": 188}, "percent_of_heat_by_frequency_cm-1": {"0 to 50": 24, "50 to 100": 49, "100 to 150": 11, "150 to 200": 7, "200 to 250": 2, "250 to 300": 2, "over 300": 5}, "percent_of_heat_by_branch": {"1": 21, "2": 24, "3": 28, "4": 4, "5": 2, "6": 2, "7 to 60": 19}, "modes_that_carry_the_most_heat": [{"branch": 3, "at": "q = (0, 1/7, 0)", "equivalent_wavevectors": 2, "frequency_cm-1": 58, "speed_km_per_s": 6.8, "lifetime_ps": 23, "percent_of_heat": 5.6}, {"branch": 3, "at": "q = (1/9, 0, 0)", "equivalent_wavevectors": 2, "frequency_cm-1": 53, "speed_km_per_s": 6.2, "lifetime_ps": 27, "percent_of_heat": 4.9}, {"branch": 3, "at": "q = (1/9, 0, −1/5)", "equivalent_wavevectors": 2, "frequency_cm-1": 52, "speed_km_per_s": 6.3, "lifetime_ps": 20, "percent_of_heat": 3.6}, {"branch": 3, "at": "q = (0, 1/7, 1/5)", "equivalent_wavevectors": 4, "frequency_cm-1": 81, "speed_km_per_s": 6.2, "lifetime_ps": 8.9, "percent_of_heat": 2.9}, {"branch": 3, "at": "q = (1/9, 1/7, 0)", "equivalent_wavevectors": 4, "frequency_cm-1": 79, "speed_km_per_s": 6.1, "lifetime_ps": 8.2, "percent_of_heat": 2.6}, {"branch": 3, "at": "q = (1/9, 1/7, −1/5)", "equivalent_wavevectors": 4, "frequency_cm-1": 80, "speed_km_per_s": 6.5, "lifetime_ps": 7.0, "percent_of_heat": 2.5}, {"branch": 2, "at": "q = (1/9, 0, 0)", "equivalent_wavevectors": 2, "frequency_cm-1": 31, "speed_km_per_s": 3.6, "lifetime_ps": 37, "percent_of_heat": 2.3}, {"branch": 2, "at": "q = (0, 1/7, 0)", "equivalent_wavevectors": 2, "frequency_cm-1": 32, "speed_km_per_s": 3.8, "lifetime_ps": 31, "percent_of_heat": 2.3}], "heat_capacity_weighted_anharmonic_linewidth_percent_of_frequency": 2.2, "cubic_forces_at_classical_thermal_displacements_percent_of_harmonic": 16, "four_phonon_percent_of_heat_carrying_phonons_scattering": 7, "tunnelling_percent_of_conductivity": 10}, "ground_state": {"method": "r²SCAN+U", "program": "dft", "energy_above_hull_meV_per_atom": 80, "magnetic_order": "ferromagnetic", "kind_of_order_is_decided_in_this_method": false}, "notes_on_the_results": {"notes": ["The direction of the lowest principal value lies 2° from c.", "The conductivity would be 7% higher without four-phonon scattering, and unchanged in the relaxation-time approximation.", "Our own correction for the longest sound waves, which phono3py's mesh samples poorly, gives 17% of the conductivity.", "The grains' walls are taken to scatter every phonon. The conductivity in grains includes 0.45 W/(m K) of tunnelling, which was calculated again with the walls' scattering added to the modes' widths. The values by axis within one grain include tunnelling.", "Tunnelling isn't calculated again for the mean values without four-phonon scattering and with one isotope of each element, but is held at 0.45 W/(m K).", "By the fitted force constants, the lowest optical mode at Γ is 89 cm⁻¹, with 56% of its kinetic energy on Y, 23% on O (11% on O3 and 11% on O2) and 11% on Pd; and the lowest mode of the waves that double the cell, at q = (0, 0, 1/2), is 65 cm⁻¹, moving the atoms mostly along a, with 42% of its kinetic energy on Y, 24% on Pd, 22% on O and 12% on Mn. A mode can be low because its atoms are heavy, so these shares needn't show which atom is held most loosely.", "A separate calculation of its harmonic spectrum, by frozen waves, found no imaginary mode at its own wavevectors.", "The remaining notes are on the crystal's structure and ground state.", "The magnetic order is undecided, since the lowest states are too close to rank with confidence.", "The crystal has moments on Pd, which has no U, and in our tests on such compounds the gap in r²SCAN+U was typically a third of HSE06's."]}, "run_times": {"this_property": ["Drawing of randomly displaced supercells: 2 s on 4 vCPUs (AMD EPYC).", "r²SCAN+U single point, 74 runs (spin-polarised): from 20 s (60 atoms, 12 k-points) to 3.0 min (100 atoms, 18 k-points) on 16 vCPUs, summing to 81 min.", "PBEsol+U single point (20 atoms, 48 k-points, spin-polarised): 22 s on 4 vCPUs (Intel Xeon).", "PBEsol+U single point, 2 runs (20 atoms, spin-polarised): 23 s (168 k-points) and 33 s (192 k-points) on 16 vCPUs (Intel Xeon).", "PBEsol+U relaxation (20 atoms, 90 k-points, spin-polarised, 5 steps): 25 s on 16 vCPUs (Intel Xeon).", "PBEsol+U single point with band energies, 3 runs (20 atoms, 168 k-points, spin-polarised): from 26 s (bands at 17 k-points) to 51 s (bands at 166 k-points) on 16 vCPUs (Intel Xeon), summing to 1.8 min.", "PBEsol+U DFPT permittivity and Born charges with their ground state (20 atoms, 96 k-points, further k-points of its own for the field's response, spin-polarised): 5.1 min on 16 vCPUs (Intel Xeon).", "phono3py and FourPhonon, phonon Boltzmann transport with three-phonon scattering and randomly sampled four-phonon processes, after a fit of force constants to given forces (20 atoms, 315 three-phonon q-points): 5.5 min on 16 vCPUs (AMD EPYC).", "Together these used 25 vCPU-hours."]}}